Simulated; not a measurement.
{"formula": "Rb3PtO2", "space_group": "Pnnm", "property": "orbital make-up of the electronic states", "method": {"name": "r²SCAN+rVV10, with Löwdin's projections of the states", "program": "our DFT code", "known_error": "In our tests on 61 crystals, our DFT code and VASP agreed within 0.05 eV on a centre and 1 point on a share nine times in ten, but another choice of orbitals often changes a share by 10 to 60% of itself, and typically moves a centre by 0.1 eV, or by 0.3 for an early metal's d and 0.7 for a metal's p."}, "notes": ["Our DFT code projects the states on free atoms' orbitals, made orthogonal by Löwdin's method, and our own script averages over energy, so counts and shares are approximate.", "A shell's centre is the mean energy of the middle 80% of its filled states, over all its element's atoms, and its marks are the means around their 10% and 90% points. Its count includes its share of the bonds, so a formally empty shell has one too.", "What a shell has below the lowest energy that is counted, as in the 2s bands of N, O and F, is left out, so its count can be short.", "Energies are from the valence-band top, and states are counted down to −12 eV, or −17 for Rb 4p. A shell may have gaps between its marks, so its centre is a mean and needn't be a level. Weight in a distant band can pull a mark far out, and the centre too.", "The shares of the highest filled and the lowest empty state are means over any states that are degenerate with them. Those within 0.3 eV can differ, since a flatter band nearby can outweigh that state.", "The rest of the states lies in shells that aren't named, such as most elements' outer s, or in no orbital, as between the atoms. Most metals' empty p shells aren't projected on, so their neighbours' counts and shares take in part of that weight.", "These states are calculated without spin–orbit coupling, which would split Pt 5d and Rb 4p.", "The remaining notes are on the crystal's structure and ground state.", "Without a U, the gap in r²SCAN+rVV10 of a compound with moments on an open d shell can be several times too narrow.", "The magnetic orders were compared without spin–orbit coupling, which is strong on Pt, and can change which is lowest.", "r²SCAN+rVV10 can choose the wrong magnetic order, or give one to a crystal that really has none."], "caution": "The crystal's structure or ground state is in some doubt; see the notes after the results.", "values": {"filled_shells": {"Rb 4p": {"electrons_per_atom": 5.9, "centre_eV": -12.12, "lower_mark_eV": -12.7, "upper_mark_eV": -11.7}, "Pt 5d": {"electrons_per_atom": 8.6, "centre_eV": -2.67, "lower_mark_eV": -5.1, "upper_mark_eV": -0.6}, "O 2p": {"electrons_per_atom": 5.1, "centre_eV": -3.37, "lower_mark_eV": -5.5, "upper_mark_eV": -1.1}}, "shares_within_0.3_eV_of_the_valence_band_top_percent": {"Pt 5d": 50, "O 2p": 45, "the rest": 5}, "shares_within_0.3_eV_of_the_conduction_band_bottom_percent": {"Pt 5d": 51, "O 2p": 43, "the rest": 6}, "shares_of_the_highest_filled_state_percent": {"Pt 5d": 49, "O 2p": 47, "the rest": 3}, "shares_of_the_lowest_empty_state_percent": {"Pt 5d": 51, "O 2p": 42, "the rest": 7}}, "structure": {"cell": {"a": 5.991, "b": 10.77, "c": 4.542}, "sites": [["Rb", "2a", 0, 0, 0], ["Rb", "4g", 0.3948, 0.234, 0], ["Pt", "2c", 0, 0.5, 0], ["O", "4g", 0.2522, 0.6126, 0]], "relaxed_in": "r²SCAN+rVV10", "starting_structure": "a calculated one from the Open Quantum Materials Database"}, "ground_state": {"method": "r²SCAN+rVV10", "program": "our DFT code", "energy_above_hull_meV_per_atom": 0, "magnetic_order": "antiferromagnetic", "kind_of_order_is_decided_in_this_method": false}, "notes_on_the_results": {"notes": ["The highest energy at which Rb 4p holds most of the states is −11.56 eV, and the next band begins 5.65 eV above that.", "The remaining notes are on the crystal's structure and ground state.", "The magnetic order is undecided, since the lowest states are too close to rank with confidence.", "The gap depends on the order: in r²SCAN+rVV10 and on the same k-points, another state, with a net moment of 1.0 μB per formula unit, has a gap that is 0.12 eV narrower."]}, "run_times": {"this_property": ["Our DFT code, r²SCAN+rVV10 single point with density of states (24 atoms, 48 k-points, 384-point k-mesh for the density of states, spin-polarised): 2.2 min on 16 vCPUs (Intel Xeon)."]}}